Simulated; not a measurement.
{"formula": "AgGa7Al3", "space_group": "P3m1", "property": "optical response and colour of a metal", "method": {"name": "r²SCAN", "program": "dft", "known_error": "In our tests on 21 metals, its reflectance near 633 nm missed the measured one by 4 percentage points in the median, but by 19 to 28 in copper, TiN and AuAl₂, and in an earlier test by 38 in VN."}, "notes": ["The spectrum is that of independent particles, without local fields or spin–orbit coupling. The free electrons' damping isn't calculated, but taken as 0.1 eV. The transitions between bands are smeared by 0.1 eV, and their lifetimes, which would smooth peaks and dips, are left out.", "A reflectance is a flat surface's at normal incidence, and the colour is that of its mirror reflection in daylight. They and ε are means over polarisations. The film is free-standing and has that mean ε, and the sunlight is AM1.5G. The sphere is far smaller than the wavelength, and a value for a range is a mean over photon energy.", "The lowest plasmon is taken as the first energy at which ε₁ rises through zero with an ε₂ under 2, or under 5 if that zero is sharp. The strongest peak of energy loss can lie far higher. Over 8 eV ε₁ often grazes zero, so the plasmon can be many eV wide, and another zero could have counted. Its energy hasn't been tested against measurement."], "values": {"unscreened_plasma_energy_of_free_electrons_eV": 5.98, "least_unscreened_plasma_energy_over_polarisations_eV": 5.18, "polarisation_of_plasmon_and_onset": "across c", "lowest_plasmon_eV": 13.8, "interband_onset_eV": null, "reflectance_percent": {"450 nm": 84, "550 nm": 83, "633 nm": 83, "650 nm": 83}, "permittivity_at_633_nm": {"ε1": -38, "ε2": 33}, "interband_ε2": {"0.5 eV": 285, "0.75 eV": 152, "1 eV": 91, "1.25 eV": 70, "1.5 eV": 53, "2 eV": 31, "3 eV": 12, "5 eV": 2.4}, "plasmonic_quality_−ε1/ε2_at_633_nm": 1.2, "colour_CIELAB": {"L*": 93, "a*": 0, "b*": -1, "C*": 1}, "sunlight_absorbed_by_an_opaque_piece_percent": 16, "daylight_through_a_10_nm_film_percent": 9, "width_of_hyperbolic_range_eV": 0.0, "absorption_of_a_small_sphere_in_water_um2_per_um3": {"400 to 700 nm": 4.7, "700 to 1350 nm": 1.4}, "mean_interband_ε2_from_800_to_2500_nm": 116}, "structure": {"cell": {"a": 6.134, "c": 6.052}, "sites": [["Ag", "1a", 0, 0, 0], ["Ga", "1b", "1/3", "2/3", 0.3053], ["Ga", "3d", 0.5187, 0.4813, 0.9797], ["Ga", "3d", 0.822, 0.178, 0.3459], ["Al", "3d", 0.1702, 0.8298, 0.6626]], "relaxed_in": "r²SCAN", "starting_structure": "a calculated one from the Alexandria database"}, "ground_state": {"method": "r²SCAN", "program": "dft", "energy_above_hull_meV_per_atom": 115, "magnetic_order": "none"}, "notes_on_the_results": {"notes": ["The free electrons' plasma energy is 5.98 eV (6.3 across c and 5.2 along c). The plasmon is given for light polarised across c, where the crystal conducts best. With the transitions between bands, the lowest plasmon lies at 13.80 eV, where that polarisation's ε₁ rises through zero and ε₂, with the free electrons' part, is 0.20.", "For light polarised across c, the ε₂ of the transitions between bands is already over 1 at 0.3 eV, the lowest energy that is looked at, so no onset is given. A clear window, in which it stays under 1 just above the plasmon, is looked for only where the plasmon lies under 5 eV.", "At 633 nm, by axis, ε is −45 + 27i across c and −25 + 44i along c. Depending on the polarisation, it reflects 86% across c and 76% along c, a contrast of 11 points by the unrounded values.", "The absorption of a small sphere of it in water has no strong, clear peak between 0.5 and 5 eV, but rises to 52 μm² per μm³ by 5 eV. The sphere's plasmon needs ε₁ near −3.5 and a small ε₂."]}, "run_times": {"this_property": ["r²SCAN single point with independent-particle optics (11 atoms, 336 k-points, 120 bands, k·p interpolation between the k-points): 70 s on 4 vCPUs (AMD EPYC)."]}}